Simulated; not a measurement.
{"material": "amorphous Si₀.₇Ta₀.₃O₂.₁₅ on GaN", "family": "amorphous insulators on GaN and silicon carbide", "design": {"channel": "GaN", "host": "Si", "guest": "Ta", "share": 0.3, "nitrogen": 0}, "what": "one cell of amorphous Si₀.₇Ta₀.₃O₂.₁₅", "formula": "Ta10O73Si24", "method": "Quenched from the melt with the learned potential PET-MAD, which also gave the vibrations, and relaxed with its cell in r²SCAN (our DFT code). The gap with vibrations is from one snapshot, so its difference from the gap at rest is noisy. A gap is at Γ. It passes over one filled level for every 20 anions, and up to as many empty ones that are spread over fewer than ten atoms. The optical permittivity is from r²SCAN in VASP.", "check_against_measurements": {"summary": "Barriers for holes were compared with 18 photoemission values from three groups, mostly of simple oxides on GaN. A change of insulator within one group's values was 0.63 eV off, against 1.03 eV for predicting no change, but among the metal oxides alone it was hardly better than predicting no change. Barriers for electrons failed the same check (1.6 eV off, no better than no change), and oxynitrides, the interface's own dipole and the other properties are unchecked.", "properties": {"barrier for holes": {"bar": "missed, with an error in a change of 0.63 eV, where 0.5 was allowed and predicting no change gives 1.03", "least_change_taken_as_resolved": "0.65 eV"}}, "failed": {"barrier for electrons": "an error in a change of 1.63 eV, against a bar of 0.50 and 1.60 for predicting no change"}}, "known_limit": "Against 12 measured cases on GaN and SiC, ten of this method's conduction edges were within about 0.8 eV, as often high as low. MgO's was about 3 eV too low, and that of an oxide of Al and Ti 1.5 eV too high. So a change in the barrier for electrons between insulators was no better than predicting none.", "caveats": ["By our own rule, a cell is partly crystallised if its cations' strongest Bragg peak is over half a perfect crystal's. Glassy ones have 0.15 to 0.4 of it, and some lie between.", "The hybrid's gaps of these glasses can miss those of real films by about 2 eV either way. Silica's is 9.9 eV against a measured 8.9 (Afanas'ev and Stesmans, 2000), and MgO's barriers on GaN are 2.3 eV for holes and 0.1 for electrons, against a measured 1.2 and 2.8 (Supardan and colleagues, 2019)."], "quench_ps": 13.8, "partly_crystallised": false, "density_g_cm3": 3.724, "optical_permittivity_zz": 2.628, "gap_ev": {"r2scan": 4.785, "hse06": 5.952, "dielectric_dependent_pbe0": 7.988, "dielectric_dependent_pbe0_with_vibrations": 7.803}, "cations": {"Si": {"anions_around": 4.0, "median_bond_angstrom": 1.621}, "Ta": {"anions_around": 5.1, "median_bond_angstrom": 1.911}}, "largest_force_left_ev_angstrom": 0.035, "structure_from_learned_potential": {"lattice_angstrom": [[11.784, 0.0, 0.0], [0.0, 11.784, 0.0], [0.0, 0.0, 11.784]], "sites_fractional": [["Si", 0.5382, 0.8657, 0.1243], ["O", 0.8573, 0.6563, 0.7772], ["O", 0.3098, 0.076, 0.5935], ["Si", 0.6556, 0.2093, 0.6757], ["O", 0.0199, 0.5057, 0.8194], ["O", 0.4364, 0.1559, 0.165], ["O", 0.9725, 0.8128, 0.6799], ["O", 0.7318, 0.7964, 0.362], ["O", 0.3333, 0.446, 0.1547], ["O", 0.0525, 0.7204, 0.8676], ["O", 0.8708, 0.5688, 0.2799], ["O", 0.5206, 0.1965, 0.6487], ["O", 0.1313, 0.4211, 0.2314], ["O", 0.0784, 0.1025, 0.3476], ["Ta", 0.0283, 0.5464, 0.2589], ["Si", 0.783, 0.0279, 0.5262], ["O", 0.1537, 0.4086, 0.5825], ["O", 0.2953, 0.2749, 0.2945], ["Si", 0.6142, 0.3379, 0.3031], ["Si", 0.4496, 0.4056, 0.096], ["O", 0.0513, 0.2479, 0.7223], ["Si", 0.0115, 0.2085, 0.8489], ["Si", 0.1655, 0.0704, 0.0103], ["O", 0.814, 0.4245, 0.8797], ["O", 0.6564, 0.6131, 0.2222], ["O", 0.5676, 0.363, 0.4283], ["O", 0.0161, 0.3129, 0.94], ["Ta", 0.6183, 0.6131, 0.0617], ["O", 0.8123, 0.9039, 0.5724], ["O", 0.4926, 0.4595, 0.6589], ["O", 0.2397, 0.9621, 0.9667], ["O", 0.7153, 0.0122, 0.8546], ["Si", 0.7574, 0.5204, 0.2257], ["Si", 0.0429, 0.3317, 0.6087], ["O", 0.1935, 0.7067, 0.4405], ["Ta", 0.7836, 0.1597, 0.1876], ["O", 0.5207, 0.7298, 0.1096], ["O", 0.2779, 0.0518, 0.2725], ["O", 0.7801, 0.998, 0.2222], ["Ta", 0.9075, 0.404, 0.0144], ["Si", 0.9411, 0.7624, 0.8046], ["O", 0.2545, 0.7314, 0.8052], ["Si", 0.3909, 0.1769, 0.0362], ["Si", 0.9086, 0.8057, 0.5589], ["Ta", 0.8642, 0.5002, 0.7488], ["Ta", 0.4473, 0.0956, 0.5473], ["O", 0.4355, 0.3027, 0.0059], ["Si", 0.3896, 0.5414, 0.7085], ["O", 0.8282, 0.6957, 0.5349], ["O", 0.681, 0.6957, 0.9439], ["Ta", 0.1454, 0.6051, 0.7873], ["Si", 0.1015, 0.7794, 0.3706], ["Si", 0.1459, 0.0207, 0.2623], ["O", 0.7331, 0.4051, 0.2921], ["Si", 0.376, 0.9499, 0.9688], ["O", 0.8879, 0.1953, 0.3056], ["O", 0.28, 0.5032, 0.7858], ["O", 0.6969, 0.0118, 0.4191], ["O", 0.7263, 0.1038, 0.6238], ["O", 0.6624, 0.5752, 0.4557], ["O", 0.4153, 0.9176, 0.0967], ["O", 0.0165, 0.2627, 0.4917], ["O", 0.86, 0.295, 0.116], ["O", 0.4249, 0.8538, 0.8838], ["O", 0.0554, 0.5289, 0.4131], ["O", 0.4312, 0.0771, 0.9491], ["O", 0.3339, 0.5818, 0.5889], ["O", 0.6254, 0.8328, 0.747], ["O", 0.6968, 0.3188, 0.6057], ["Ta", 0.6994, 0.8569, 0.886], ["O", 0.4442, 0.1387, 0.3908], ["O", 0.4169, 0.8161, 0.6664], ["O", 0.1123, 0.6215, 0.6391], ["O", 0.904, 0.0766, 0.4883], ["O", 0.7594, 0.5036, 0.0853], ["O", 0.6545, 0.2089, 0.2627], ["O", 0.5327, 0.3785, 0.2016], ["O", 0.0841, 0.1067, 0.9068], ["O", 0.9317, 0.4117, 0.6328], ["O", 0.632, 0.8993, 0.0282], ["O", 0.253, 0.1748, 0.0368], ["O", 0.602, 0.7602, 0.54], ["O", 0.9959, 0.8148, 0.4533], ["O", 0.9887, 0.5116, 0.093], ["O", 0.8814, 0.1637, 0.8487], ["Si", 0.2622, 0.4052, 0.2673], ["Si", 0.9737, 0.1632, 0.4093], ["O", 0.1389, 0.8926, 0.3057], ["O", 0.6739, 0.2205, 0.8116], ["O", 0.4536, 0.6397, 0.7844], ["O", 0.5367, 0.9666, 0.5767], ["Si", 0.363, 0.1566, 0.2816], ["O", 0.5799, 0.907, 0.248], ["Si", 0.707, 0.7066, 0.4689], ["Si", 0.5466, 0.8421, 0.6323], ["Ta", 0.1982, 0.5514, 0.5031], ["Si", 0.7532, 0.1382, 0.8903], ["O", 0.2831, 0.4823, 0.3793], ["O", 0.7385, 0.1435, 0.0281], ["O", 0.8589, 0.8437, 0.8809], ["O", 0.0717, 0.6978, 0.2588], ["Si", 0.7005, 0.9235, 0.313], ["O", 0.509, 0.5057, 0.0209], ["O", 0.7227, 0.5198, 0.6678], ["Ta", 0.6203, 0.4545, 0.5626], ["Si", 0.3841, 0.761, 0.788], ["O", 0.103, 0.0383, 0.1303]]}, "structure_after_r2scan": {"lattice_angstrom": [[12.054, -0.054, 0.342], [-0.054, 12.132, 0.042], [0.342, 0.042, 11.143]], "sites_fractional": [["Si", 0.5319, 0.8541, 0.1291], ["O", 0.8668, 0.6417, 0.7665], ["O", 0.2927, 0.0931, 0.644], ["Si", 0.6413, 0.2082, 0.6909], ["O", 0.0089, 0.4953, 0.8496], ["O", 0.4208, 0.1566, 0.1791], ["O", 0.9714, 0.8085, 0.6701], ["O", 0.7372, 0.7991, 0.3466], ["O", 0.3628, 0.4397, 0.1459], ["O", 0.0382, 0.7142, 0.8728], ["O", 0.88, 0.5811, 0.2791], ["O", 0.5068, 0.1959, 0.6888], ["O", 0.1534, 0.4458, 0.2102], ["O", 0.0434, 0.0525, 0.3787], ["Ta", 0.0366, 0.5502, 0.2528], ["Si", 0.7704, 0.0424, 0.5232], ["O", 0.1667, 0.4017, 0.5683], ["O", 0.2824, 0.2897, 0.3001], ["Si", 0.6342, 0.3426, 0.2978], ["Si", 0.4753, 0.3924, 0.0831], ["O", 0.0734, 0.2383, 0.7112], ["Si", 0.0207, 0.1958, 0.8411], ["Si", 0.1703, 0.0736, 0.0154], ["O", 0.81, 0.4129, 0.865], ["O", 0.6657, 0.6164, 0.2217], ["O", 0.5725, 0.3757, 0.4247], ["O", 0.0093, 0.295, 0.9375], ["Ta", 0.6254, 0.6113, 0.0552], ["O", 0.848, 0.9416, 0.5597], ["O", 0.4903, 0.4684, 0.6684], ["O", 0.2411, 0.9637, 0.9806], ["O", 0.7313, 0.0046, 0.8424], ["Si", 0.7716, 0.5353, 0.2198], ["Si", 0.0609, 0.3208, 0.5953], ["O", 0.1882, 0.7036, 0.4441], ["Ta", 0.803, 0.1636, 0.1839], ["O", 0.524, 0.721, 0.1148], ["O", 0.2539, 0.075, 0.3112], ["O", 0.7834, 0.0057, 0.2278], ["Ta", 0.9123, 0.4074, 0.996], ["Si", 0.9357, 0.7519, 0.7989], ["O", 0.2419, 0.7198, 0.8209], ["Si", 0.3931, 0.1714, 0.0385], ["Si", 0.905, 0.8211, 0.5493], ["Ta", 0.8704, 0.4912, 0.7337], ["Ta", 0.4251, 0.1107, 0.58], ["O", 0.452, 0.2878, 0.9973], ["Si", 0.3811, 0.5419, 0.7186], ["O", 0.8032, 0.7315, 0.5468], ["O", 0.6759, 0.6978, 0.9278], ["Ta", 0.1355, 0.5961, 0.8093], ["Si", 0.1077, 0.7738, 0.3624], ["Si", 0.1403, 0.0143, 0.2818], ["O", 0.7435, 0.4205, 0.2888], ["Si", 0.3726, 0.9437, 0.9834], ["O", 0.9345, 0.1963, 0.2646], ["O", 0.271, 0.5006, 0.8013], ["O", 0.6826, 0.9961, 0.4312], ["O", 0.6974, 0.0999, 0.6294], ["O", 0.6546, 0.5921, 0.4669], ["O", 0.4093, 0.9033, 0.1145], ["O", 0.037, 0.2523, 0.4734], ["O", 0.8395, 0.3064, 0.1021], ["O", 0.4094, 0.8468, 0.8914], ["O", 0.0602, 0.5273, 0.414], ["O", 0.4345, 0.0645, 0.9601], ["O", 0.3295, 0.5794, 0.5934], ["O", 0.6084, 0.8455, 0.7353], ["O", 0.6743, 0.3177, 0.6148], ["Ta", 0.6933, 0.8566, 0.8714], ["O", 0.4198, 0.1643, 0.4178], ["O", 0.4018, 0.8066, 0.6656], ["O", 0.1065, 0.6022, 0.6537], ["O", 0.8526, 0.1379, 0.4698], ["O", 0.7753, 0.5216, 0.0709], ["O", 0.6828, 0.217, 0.2806], ["O", 0.5571, 0.3612, 0.1873], ["O", 0.09, 0.1016, 0.9088], ["O", 0.9516, 0.3968, 0.628], ["O", 0.6162, 0.8947, 0.0165], ["O", 0.2586, 0.1752, 0.0304], ["O", 0.5845, 0.7834, 0.5183], ["O", 0.9907, 0.8044, 0.4339], ["O", 0.9916, 0.4987, 0.0933], ["O", 0.8966, 0.1484, 0.8213], ["Si", 0.2728, 0.4165, 0.2572], ["Si", 0.9705, 0.1622, 0.3992], ["O", 0.1604, 0.8849, 0.3024], ["O", 0.6846, 0.2115, 0.8261], ["O", 0.439, 0.6396, 0.7954], ["O", 0.5003, 0.9763, 0.5821], ["Si", 0.3443, 0.1725, 0.3028], ["O", 0.5819, 0.9043, 0.2481], ["Si", 0.6957, 0.7219, 0.4652], ["Si", 0.524, 0.8522, 0.6245], ["Ta", 0.2016, 0.5512, 0.502], ["Si", 0.7724, 0.1254, 0.8794], ["O", 0.2927, 0.4968, 0.3697], ["O", 0.7692, 0.1255, 0.0245], ["O", 0.8481, 0.8296, 0.8732], ["O", 0.0874, 0.6951, 0.2442], ["Si", 0.6993, 0.924, 0.3097], ["O", 0.536, 0.4934, 0.0065], ["O", 0.7393, 0.5075, 0.6522], ["Ta", 0.618, 0.4582, 0.5637], ["Si", 0.3686, 0.755, 0.7972], ["O", 0.1067, 0.0463, 0.1456]]}, "run_times": ["r²SCAN and HSE06 on the channel's crystal in our DFT code (4 atoms): 11 s on 16 vCPUs (Intel Xeon).", "melt, quench and vibrations of the glass with PET-MAD, 6 runs (107 atoms): 2,480 to 3,565 s each on 4 vCPUs (AMD EPYC).", "r²SCAN relaxation of the glass in our DFT code, 6 runs (107 atoms): 156 to 542 s each on 16 vCPUs (Intel Xeon).", "levels of the glass in our DFT code, once with HSE06 and twice with dielectric-dependent PBE0, 6 runs (107 atoms): 221 to 719 s each on 16 vCPUs (AMD EPYC, Intel Xeon).", "melt and quench of the insulator on the channel with PET-MAD, 10 runs (303 atoms): 1,310 to 4,990 s each on 16 vCPUs (AMD EPYC).", "r²SCAN relaxation of the stack in our DFT code, 10 runs (393 atoms): 398 to 1,501 s each on 16 vCPUs (AMD EPYC, Intel Xeon)."]}